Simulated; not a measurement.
{"formula": "Fe2CrSi", "space_group": "Fm-3m", "property": "surface energy and band edges", "of": {"face": "(1 1 1)", "terminations": ["half a plane of Fe, with Si at 0.80 Å beneath it as cut", "half a plane of Fe, with Cr at 0.80 Å beneath it as cut"]}, "method": {"name": "r²SCAN on a slab", "program": "dft"}, "notes": ["The cut leaves half of one plane on each side, and a face that ends in a whole plane can have very different values.", "The cut breaks 22.4 Cr–Si (2.78 Å), 22.4 Fe–Cr (2.41 Å) and 22.4 Fe–Si (2.41 Å) bonds per nm², besides 22.4 Fe–Fe (2.78 Å) contacts, for the two new faces together.", "The slab's two sides differ, so its energy and stress are their means, and any pair of numbers is in the order of the terminations.", "The slab is bare and stoichiometric. A learned potential (PET-OMat) chose its cut and starting positions, from which r²SCAN relaxed it, with its middle held.", "The remaining notes are on the crystal's structure and ground state.", "r²SCAN puts the magnetic metals Cr, Fe and Co too low in energy beside many of their compounds, so one that has been made can seem unstable, most of all where that element is among its competing phases.", "In an intermetallic compound, boride, carbide or silicide of a transition metal, the gap in r²SCAN can be too wide as well as too narrow.", "r²SCAN can choose the wrong magnetic order, or give one to a crystal that really has none."], "caution": "Some of these results are doubtful; see the notes after them.", "values": {"mean_surface_energy_J_per_m2": null, "ionisation_energy_eV": null, "electron_affinity_eV": null}, "structure": {"cell": {"a": 5.558}, "sites": [["Fe", "8c", 0.25, 0.25, 0.25], ["Cr", "4a", 0, 0, 0], ["Si", "4b", 0.5, 0.5, 0.5]], "relaxed_in": "r²SCAN", "starting_structure": "a calculated one from the Materials Cloud three-dimensional crystals database, as copied in the data set Massive Atomic Diversity", "slab": {"atoms": 48, "thickness_A": 19.3, "surface_cell": {"a": 3.93, "b": 6.81, "gamma": 90.0}}}, "ground_state": {"method": "r²SCAN", "program": "dft", "energy_above_hull_meV_per_atom": 123, "magnetic_order": "antiferromagnetic"}, "notes_on_the_results": {"notes": ["Those differ slightly, which adds to the error of any difference between the runs, and can by itself fail a check.", "The slab, or the cell that it's set against, may not have kept the crystal's state of spins and orbitals. So its figures are unreliable, and none is given as a value."], "on_the_method": {"known_error": "None applies, since it gives no value."}}, "run_times": {"this_property": ["The learned potential PET-OMat, first guess at the structure, which DFT may not use (8 atoms): 7 s on 4 vCPUs (AMD EPYC).", "The learned potential PET-OMat, screening and relaxations of candidate slabs, 3 runs (at most 96 atoms): from 32 s (1 face) to 75 s (7 faces) on 16 vCPUs, summing to 2.6 min.", "r²SCAN relaxation in a fixed cell, 15 runs (spin-polarised, cell with vacuum): from 43 s (24 atoms, 100 k-points, 4 steps) to 25 min (96 atoms, 30 k-points, 8 steps) on 16 vCPUs (AMD EPYC), summing to 78 min.", "r²SCAN single point, 22 runs (spin-polarised): from 19 s (8 atoms, 2,352 k-points) to 19 min (96 atoms, 56 k-points, cell with vacuum) on 16 vCPUs, summing to 93 min.", "r²SCAN single point, 4 runs (spin-polarised): from 15 s (8 atoms, 448 k-points) to 71 s (24 atoms, 24 k-points, cell with vacuum) on 4 vCPUs (AMD EPYC), summing to 3.0 min.", "HSE06 single point with band energies (8 atoms, 72 k-points, bands at 5 k-points, spin-polarised): 15 s on 16 vCPUs (AMD EPYC).", "r²SCAN single point with band energies, 2 runs (8 atoms, bands at 1 k-point, spin-polarised): 7 s (72 k-points) and 10 s (216 k-points) on 4 vCPUs (AMD EPYC).", "HSE06 single point, 4 runs (spin-polarised, cell with vacuum): from 8.5 min (32 atoms, 18 k-points) to 19 min (24 atoms, 36 k-points) on 16 vCPUs (AMD EPYC), summing to 50 min.", "HSE06 single point (64 atoms, 12 k-points, spin-polarised, cell with vacuum): 16 min on 32 vCPUs (AMD EPYC).", "r²SCAN single point (32 atoms, 64 k-points, spin-polarised, cell with vacuum): 25 min on 16 vCPUs (AMD EPYC).", "Together these used 75 vCPU-hours.", "These runs were for 5 cuts of its faces together."]}}